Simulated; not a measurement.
{"layers_of": "N(CH3)2", "formula": "C2H6N", "series": "Only the coverage changes.", "face": "θ-CuAl₂(101)", "about": "Part of a network of reactions for the thermal atomic layer deposition of CuAl2 on itself. The slab was cut from the crystal at rev-vdW-DF2's lattice (a = 6.044, c = 4.870 Å), and is 6.3 Å thick, with its lowest 42% of atoms held and Al and Cu outermost. In rev-vdW-DF2 its surface energy is 20% above that of the lowest face that was tried, (001), at chemical potentials midway between those of the film's equilibria with its two neighbouring solids. In rev-vdW-DF2's tests of this slab with Cl, CO and an adatom, a finer k-mesh than the energies' moved an energy of adsorption by up to 0.03 eV (2.5%), a wider cell (where the site was the same) by 0.01 eV (1.1%), and more held layers by 0.11 eV (10.4%), where the percentages are of those energies' mean size. By rev-vdW-DF2's static energies this ending would take up more Al even at the film's Al-poor limit, so a lone fragment here binds to a face that would probably be partly covered. The film is taken to be this form of the crystal, though it may grow in another, or be amorphous.", "method": "Plane-wave PAW DFT in our DFT code. rev-vdW-DF2 made the structures and vibrations, from starts that learned potentials proposed, and r²SCAN+rVV10, optB88-vdW and RPBE are single points on those structures. optB88-vdW is close kin to rev-vdW-DF2, so their agreement shows little. RPBE has no dispersion, so it binds large fragments too weakly, to the slab and to each other. A star marks what is adsorbed. Energies are electronic, with no zero-point energy unless they say so. PET-MAD ran with D3 dispersion. The slab is Al48Cu24, with its lowest 30 atoms held, in a cell of 1.41 nm² by 25 Å, with a dipole correction. Its k-mesh is 2×2 shifted for structures and 3×3 shifted for energies, which are extrapolated from a Gaussian smearing of 0.2 eV. Each energy had a search for lower electronic states. rev-vdW-DF2's also tested for a magnet, and the other methods have spin only where it found one. Each layer is the lowest that was found with every copy whole and touching the slab, and with no atom of the slab over about 1.8 Å from its site. It has to repeat with the cell, so an order that doesn't fit is missed. Copies may not come within bonding distance, of about 1.25 single bonds, except by metal, Si or B atoms, or as bare P. Nothing here tests a layer against breaking up, or against a compound of the film.", "known_errors": ["Against 9 binding energies of H, O and small molecules on Ru, Rh and Ir, derived from measurements, the mean absolute error was 0.33 eV (29% of the mean size) in rev-vdW-DF2, 0.49 (43%) in r²SCAN+rVV10, 0.33 (29%) in optB88-vdW and 0.29 (25%) in RPBE. In rev-vdW-DF2, all of them were too strong. RPBE's error is mostly that of NH₃ and two alkanes, which it binds too weakly or not at all. In rev-vdW-DF2, 7 differences between them of over 0.2 eV (0.61 on average) were 25% off, and 100% had the right sign. So rev-vdW-DF2 missed our pass mark (0.2 eV and 25%, with differences under 50% off and 85% right in sign). Trends between faces are barely tested. No measured case had a halogen, a precursor or a large ligand, or was on Mo or a compound.", "Against the 7 densest layers seen in vacuum on Ru and Rh, the mean absolute error was 0.10 of a layer (17% of the mean size) in rev-vdW-DF2, 0.14 (23%) in r²SCAN+rVV10, 0.10 (17%) in optB88-vdW and 0.08 (14%) in RPBE. Ours end where one more molecule binds by under 30 kT, partly at assumed temperatures, and Cl's and Br's were 56% and 31% too dense in rev-vdW-DF2, though slow sticking may limit the measured ones. Against 2 measured falls of binding with coverage on Ru, the mean absolute error was 0.18 eV (41% of the mean size) in rev-vdW-DF2, 0.15 (34%) in r²SCAN+rVV10, 0.18 (40%) in optB88-vdW and 0.07 (16%) in RPBE. So rev-vdW-DF2 met our pass mark (20% in the layers, and 0.2 eV and 50% in the falls). No measured case was of a large ligand, or on Mo or a compound.", "For 42 random fragments and faces, a search twice as long from another seed differed by 0.010 eV a copy on average over 216 counts (4% of their mean change with coverage), and 0.24 at worst, where no atom of the slab had moved by over 0.8 Å. Where one had, it was 0.037 eV a copy on average over 69 counts (11% of their mean change with coverage), and 0.23 at worst.", "In 54 random cases with no spin in the narrower cells, VASP's r²SCAN+rVV10 gave the changes in a copy's mean energy with coverage within 0.011 eV of this program's on average (2.4% of their mean size), and 0.05 eV at worst."], "search": "At each count the learned potential PET-MAD began 80 to 96 relaxations, of ordered and random arrangements and of changes to the lowest. Another learned potential also ranked the lowest, with short anneals. DFT relaxed up to 4 of each count, and a lower one may exist.", "reaction": "2 CH4(g) + NH3(g) → N(CH3)2* + 2.5 H2(g)", "how_to_read": "A further copy's energy is the mean for those added since the row before. Structures have z from the clean slab's highest atom, and leave out H. Distances between copies leave out H.", "clean_face_in_rev-vdW-DF2": {"sides_Å": [[12.09, 0.0], [-3.02, 11.64]], "repeats_of_its_smallest_cell": 6, "work_function_eV": 4.6, "highest_atoms_Å": "Cu -0.02 5.92 -2.20; Cu 6.03 5.92 -2.20; Cu 3.01 2.04 -2.20; Cu 9.05 2.04 -2.20; Cu 9.05 9.81 -2.20; Cu 3.01 9.81 -2.20; Al 10.03 4.37 -1.84; Al 3.99 4.37 -1.84; Al 0.96 0.49 -1.84; Al 7.01 0.49 -1.84; Al 7.01 8.26 -1.84; Al 0.96 8.26 -1.84; Al 2.02 5.88 -0.70; Al 8.06 5.88 -0.70; Al 5.04 2.00 -0.70; Al 11.09 1.99 -0.70; Al -1.00 9.76 -0.70; Al 5.04 9.76 -0.70; Cu 0.02 4.31 -0.32; Cu 6.06 4.31 -0.31; Cu 3.04 0.43 -0.31; Cu 9.08 0.42 -0.32; Cu 9.08 8.19 -0.32; Cu 3.04 8.19 -0.32; Al 4.68 6.40 0.00; Al -1.36 6.40 0.00; Al 7.71 2.52 0.00; Al 1.66 2.52 0.00; Al 1.66 10.29 0.00; Al 7.71 10.28 0.00"}, "layers": [{"copies": 1, "per_nm²": 0.7, "each_further_copy_eV": {"rev-vdW-DF2": 0.79, "r²SCAN+rVV10": 0.84, "optB88-vdW": 0.7, "RPBE": 1.85, "range": "1.15 eV, 110% of their mean size (0.14 eV without RPBE)", "signs": "agree"}, "in_rev-vdW-DF2": {"copies_by_their_bonds": {"N to 1 Al and 1 Cu": 1}, "bonds_to_the_slab_Å": {"N–Al": "1.90", "N–Cu": "2.10"}, "mean_bader_charge_e": -0.71, "work_function_eV": 4.26, "largest_move_of_a_slab_atom_Å": 0.16, "structure_Å": "C 1.40 0.77 2.18; N 2.32 1.55 1.35; C 3.32 2.21 2.20"}}, {"copies": 2, "per_nm²": 1.4, "each_further_copy_eV": {"rev-vdW-DF2": 0.82, "r²SCAN+rVV10": 0.85, "optB88-vdW": 0.74, "RPBE": 1.89, "range": "1.15 eV, 107% of their mean size (0.11 eV without RPBE)", "signs": "agree"}, "mean_of_all_copies_eV": {"rev-vdW-DF2": 0.81, "r²SCAN+rVV10": 0.85, "optB88-vdW": 0.72, "RPBE": 1.87}, "in_rev-vdW-DF2": {"copies_by_their_bonds": {"N to 1 Al and 1 Cu": 2}, "bonds_to_the_slab_Å": {"N–Al": "1.90", "N–Cu": "2.10 to 2.11"}, "to_the_nearest_other_copy_Å": "4.91", "mean_bader_charge_e": -0.72, "work_function_eV": 3.97, "largest_move_of_a_slab_atom_Å": 0.15, "structure_Å": "C 1.39 0.71 2.21; N 2.31 1.50 1.37; C 3.29 2.19 2.22; C -1.63 4.65 2.19; N -0.71 5.43 1.35; C 0.30 6.08 2.21"}}, {"copies": 3, "per_nm²": 2.1, "each_further_copy_eV": {"rev-vdW-DF2": 0.98, "r²SCAN+rVV10": 1.07, "optB88-vdW": 0.88, "RPBE": 2.12, "range": "1.24 eV, 98% of their mean size (0.19 eV without RPBE)", "signs": "agree"}, "mean_of_all_copies_eV": {"rev-vdW-DF2": 0.86, "r²SCAN+rVV10": 0.92, "optB88-vdW": 0.77, "RPBE": 1.95}, "in_rev-vdW-DF2": {"copies_by_their_bonds": {"N to 1 Al and 1 Cu": 3}, "bonds_to_the_slab_Å": {"N–Al": "1.90 to 1.91", "N–Cu": "2.10 to 2.14"}, "to_the_nearest_other_copy_Å": "3.43 to 4.21", "mean_bader_charge_e": -0.73, "work_function_eV": 3.73, "largest_move_of_a_slab_atom_Å": 0.27, "structure_Å": "C 9.38 2.19 2.23; N 8.37 1.57 1.35; C 7.41 0.82 2.16; C 1.39 1.18 2.24; N 2.42 1.74 1.35; C 3.48 2.33 2.18; C 7.28 8.34 2.14; N 8.27 9.11 1.39; C 9.31 9.59 2.31"}}, {"copies": 4, "per_nm²": 2.8, "each_further_copy_eV": {"rev-vdW-DF2": 0.98, "r²SCAN+rVV10": 1.05, "optB88-vdW": 0.88, "RPBE": 2.16, "range": "1.28 eV, 101% of their mean size (0.17 eV without RPBE)", "signs": "agree"}, "mean_of_all_copies_eV": {"rev-vdW-DF2": 0.89, "r²SCAN+rVV10": 0.95, "optB88-vdW": 0.8, "RPBE": 2.0}, "in_rev-vdW-DF2": {"copies_by_their_bonds": {"N to 1 Al and 1 Cu": 4}, "bonds_to_the_slab_Å": {"N–Al": "1.90 to 1.91", "N–Cu": "2.11 to 2.14"}, "to_the_nearest_other_copy_Å": "3.44", "mean_bader_charge_e": -0.73, "work_function_eV": 3.52, "largest_move_of_a_slab_atom_Å": 0.26, "structure_Å": "C 1.38 1.15 2.24; N 2.40 1.73 1.36; C 3.46 2.32 2.20; C 7.23 8.36 2.12; N 8.26 9.12 1.39; C 9.30 9.54 2.33; C 9.50 2.32 2.20; N 8.45 1.73 1.36; C 7.42 1.15 2.24; C 1.19 8.37 2.12; N 2.22 9.12 1.39; C 3.26 9.54 2.33"}}, {"copies": 5, "per_nm²": 3.6, "each_further_copy_eV": {"rev-vdW-DF2": 1.36, "r²SCAN+rVV10": 1.48, "optB88-vdW": 1.2, "RPBE": 2.55, "range": "1.35 eV, 82% of their mean size (0.28 eV without RPBE)", "signs": "agree"}, "mean_of_all_copies_eV": {"rev-vdW-DF2": 0.99, "r²SCAN+rVV10": 1.06, "optB88-vdW": 0.88, "RPBE": 2.11}, "in_rev-vdW-DF2": {"copies_by_their_bonds": {"N to 1 Al and 1 Cu": 4, "N to 1 Al": 1}, "bonds_to_the_slab_Å": {"N–Al": "1.84 to 1.92", "N–Cu": "2.10 to 2.18"}, "to_the_nearest_other_copy_Å": "3.38 to 3.50", "mean_bader_charge_e": -0.74, "work_function_eV": 3.47, "largest_move_of_a_slab_atom_Å": 0.22, "structure_Å": "C 4.44 5.07 2.33; N 5.40 5.64 1.38; C 6.48 6.30 2.12; C 1.25 0.79 2.14; N 2.29 1.48 1.37; C 3.37 1.87 2.29; C 9.44 2.36 2.20; N 8.39 1.73 1.38; C 7.31 1.26 2.26; C 1.16 8.37 2.12; N 2.17 9.14 1.38; C 3.21 9.60 2.31; C 9.01 9.20 2.58; N 7.93 9.88 1.90; C 6.90 10.27 2.85"}}, {"copies": 6, "per_nm²": 4.3, "each_further_copy_eV": {"rev-vdW-DF2": 1.36, "r²SCAN+rVV10": 1.47, "optB88-vdW": 1.29, "RPBE": 2.81, "range": "1.52 eV, 88% of their mean size (0.18 eV without RPBE)", "signs": "agree"}, "mean_of_all_copies_eV": {"rev-vdW-DF2": 1.05, "r²SCAN+rVV10": 1.13, "optB88-vdW": 0.95, "RPBE": 2.23}, "in_rev-vdW-DF2": {"copies_by_their_bonds": {"N to 1 Al and 1 Cu": 6}, "bonds_to_the_slab_Å": {"N–Al": "1.92", "N–Cu": "2.16"}, "to_the_nearest_other_copy_Å": "3.29", "mean_bader_charge_e": -0.74, "work_function_eV": 3.11, "largest_move_of_a_slab_atom_Å": 0.28, "structure_Å": "C 4.25 5.11 2.24; N 5.37 5.53 1.40; C 6.51 5.78 2.28; C 0.46 5.77 2.28; N -0.68 5.51 1.40; C -1.81 5.09 2.24; C 1.23 1.22 2.24; N 2.35 1.64 1.40; C 3.49 1.91 2.27; C 9.53 1.89 2.28; N 8.39 1.63 1.40; C 7.26 1.21 2.24; C 7.27 8.99 2.24; N 8.39 9.41 1.40; C 9.54 9.67 2.28; C 1.22 8.97 2.24; N 2.34 9.39 1.40; C 3.48 9.65 2.28"}}, {"copies": 7, "per_nm²": 5.0, "mean_of_all_copies_eV": {"rev-vdW-DF2": 1.22, "r²SCAN+rVV10": 1.37, "optB88-vdW": 1.09, "RPBE": 2.46}, "in_rev-vdW-DF2": {"copies_by_their_bonds": {"N to 1 Al and 1 Cu": 3, "N to 1 Al": 3, "N to 2 Al": 1}, "bonds_to_the_slab_Å": {"N–Al": "1.83 to 2.10", "N–Cu": "2.06 to 2.21"}, "to_the_nearest_other_copy_Å": "3.19 to 3.36", "mean_bader_charge_e": -0.78, "work_function_eV": 3.44, "largest_move_of_a_slab_atom_Å": 0.96, "structure_Å": "C 7.51 1.50 2.32; N 8.51 1.96 1.36; C 9.60 2.62 2.10; C 0.71 7.80 2.24; N 0.46 6.60 1.41; C 0.18 5.48 2.34; C 3.60 9.85 2.45; N 2.48 10.50 1.81; C 1.55 10.98 2.81; C 9.11 6.23 2.04; N 8.26 6.91 1.06; C 7.20 7.63 1.78; C 3.46 2.58 2.16; N 2.40 1.97 1.34; C 1.30 1.62 2.23; C 7.49 10.92 2.85; N 8.49 10.54 1.87; C 9.66 10.02 2.53; C 3.90 6.32 3.41; N 4.66 5.63 2.39; C 5.63 4.75 3.00"}}, {"copies": 8, "per_nm²": 5.7, "mean_of_all_copies_eV": {"rev-vdW-DF2": 1.47, "r²SCAN+rVV10": 1.58, "optB88-vdW": 1.33, "RPBE": 2.78}, "in_rev-vdW-DF2": {"copies_by_their_bonds": {"N to 1 Al and 1 Cu": 5, "N to 1 Al": 3}, "bonds_to_the_slab_Å": {"N–Al": "1.84 to 1.97", "N–Cu": "2.04 to 2.25"}, "to_the_nearest_other_copy_Å": "2.90 to 3.25", "mean_bader_charge_e": -0.74, "work_function_eV": 3.44, "largest_move_of_a_slab_atom_Å": 1.56, "structure_Å": "C 5.53 3.97 2.41; N 5.83 5.11 1.53; C 7.14 5.62 1.95; C -0.68 5.09 2.69; N -1.47 6.04 1.94; C -2.12 6.95 2.85; C 0.59 1.76 2.69; N 1.59 2.53 1.99; C 2.22 3.44 2.90; C 9.37 2.56 2.03; N 8.42 1.70 1.32; C 7.79 0.81 2.28; C 7.02 8.90 2.16; N 8.11 9.41 1.34; C 8.96 10.23 2.19; C 1.18 7.95 1.89; N 2.19 8.87 1.38; C 3.06 9.40 2.44; C 1.55 12.55 2.07; N 0.91 11.46 1.35; C 0.02 10.80 2.31; C 2.79 6.35 4.16; N 3.97 6.49 3.34; C 5.05 6.90 4.22"}}, {"copies": 9, "per_nm²": 6.4, "mean_of_all_copies_eV": {"rev-vdW-DF2": 1.78, "r²SCAN+rVV10": 1.93, "optB88-vdW": 1.64, "RPBE": 3.18}, "in_rev-vdW-DF2": {"copies_by_their_bonds": {"N to 1 Al and 1 Cu": 4, "N to 1 Al": 4, "N to 2 Al": 1}, "bonds_to_the_slab_Å": {"N–Al": "1.85 to 2.08", "N–Cu": "2.02 to 2.10"}, "to_the_nearest_other_copy_Å": "2.78 to 3.11", "mean_bader_charge_e": -0.77, "work_function_eV": 3.41, "largest_move_of_a_slab_atom_Å": 1.11, "structure_Å": "C 9.70 -0.39 2.58; N 10.41 -0.19 1.31; C 11.69 0.47 1.58; C -1.99 6.06 3.17; N -1.24 6.31 1.96; C 0.01 6.95 2.32; C 0.98 3.74 2.66; N 1.62 2.67 1.94; C 2.20 1.76 2.88; C 1.95 9.89 3.86; N 0.98 10.14 2.82; C -0.28 10.38 3.50; C 5.90 5.22 2.56; N 5.15 4.92 1.32; C 3.97 4.10 1.60; C 10.01 2.99 2.56; N 8.57 2.97 2.55; C 8.12 3.01 3.93; C 5.50 1.59 2.83; N 6.18 1.43 1.53; C 6.75 0.09 1.59; C 7.57 7.57 1.82; N 8.28 8.67 1.21; C 9.31 9.16 2.12; C 3.10 6.98 2.35; N 3.98 7.60 1.35; C 4.74 8.64 2.02"}}], "denser_layers": "With 10 copies DFT's relaxations left no such layer: one of the slab's atoms left its site (7 starts). So the last row is where the search ended, and a real layer may saturate before or after it.", "whether_the_methods_agree_on_further_copies": {"margin_eV": 0.05, "on_each_member's_sign": {"agree": 6, "disagree": 0}, "on_each_pair's_order": {"agree": 12, "disagree": 0, "too_close_to_tell": 3}}, "doubts": ["Some of these results are doubtful; see the notes after them."], "notes_on_the_results": {"doubts": ["With 7, 8, 9 in the cell, atoms of the slab move by up to 1.6 Å, which the listed structures don't show. So those energies include a lifting of atoms or a rebuilding of the face, which wasn't searched for itself. They can lie several eV a cell above the lowest, so no further copy's energy is listed between such a row and the next."]}, "run_times": ["a search for a fragment's layers with the learned potential PET-MAD (162 atoms): 4,680 s on 16 vCPUs (Intel Xeon).", "anneals by molecular dynamics, and relaxations with a learned potential, and not DFT, 10 runs (81 to 162 atoms): 96 to 165 s each on one shared H100.", "relaxations with a learned potential, and not DFT, 10 runs (81 to 162 atoms): 2 to 6 s each on one shared H100.", "rev-vdW-DF2 relaxation of a slab in our DFT code, 42 runs (72 to 162 atoms): 46 to 2,820 s each on 16 vCPUs (AMD EPYC, Intel Xeon).", "rev-vdW-DF2 single point on a slab in our DFT code, with a search for lower electronic states, 11 runs (72 to 153 atoms): 18 to 1,027 s each on 16 vCPUs (AMD EPYC, Intel Xeon).", "r²SCAN+rVV10 single point on a slab in our DFT code, with a search for lower electronic states, 10 runs (72 to 153 atoms): 146 to 322 s each on 16 vCPUs (AMD EPYC, Intel Xeon).", "optB88-vdW single point on a slab in our DFT code, with a search for lower electronic states, 10 runs (72 to 153 atoms): 32 to 570 s each on 16 vCPUs (AMD EPYC, Intel Xeon).", "RPBE single point on a slab in our DFT code, with a search for lower electronic states, 10 runs (72 to 153 atoms): 27 to 145 s each on 16 vCPUs (AMD EPYC, Intel Xeon)."]}